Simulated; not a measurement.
{"formula": "Na2AgZnF8", "space_group": "P-1", "property": "refractive index and optical absorption", "method": {"name": "r²SCAN by independent particles, moved to HSE06's gap, without excitons, local fields, phonons or spin–orbit coupling", "program": "dft", "known_error": "We have no test on magnets, and in our tests on 54 other crystals with direct gaps over 1.2 eV, it missed the refractive index measured below the gap by 3% on average."}, "notes": ["The onsets share the error of HSE06's gap. We have no test on such magnets, and in our tests on 44 magnetic insulators of 3d metals HSE06 missed the measured gap by 0.7 eV on average.", "The remaining notes are on the crystal's structure and ground state.", "r²SCAN can choose the wrong magnetic order, or give one to a crystal that really has none."], "caution": "Some of these results are doubtful; see the notes after them.", "structure": {"cell": {"a": 4.817, "b": 4.929, "c": 6.906, "alpha": 84.5, "beta": 85.92, "gamma": 85.38}, "sites": [["Na", "2i", 0.4872, 0.5034, 0.7395], ["Ag", "1a", 0, 0, 0], ["Zn", "1b", 0, 0, 0.5], ["F", "2i", 0.1535, 0.2263, 0.2997], ["F", "2i", 0.1571, 0.1813, 0.7597], ["F", "2i", 0.3089, 0.7283, 0.9989], ["F", "2i", 0.3084, 0.7577, 0.4863]], "relaxed_in": "r²SCAN", "starting_structure": "a calculated one from the Alexandria database"}, "values": {"refractive_index_at_long_wavelengths": 1.7, "electronic_permittivity": 2.88, "refractive_index_at_589_nm": 1.87, "refractive_index_at_589_nm_by_polarisation": {"at 46° from b": 1.49, "at 38° from a": 2.0, "at 46° from c": 2.06}, "birefringence_at_long_wavelengths": 0.416, "birefringence_at_589_nm": 0.567, "abbe_number": null, "onset_of_direct_absorption_at_1_per_μm_eV": 2.35, "onset_above_band_gap_eV": 0.03, "onset_of_direct_absorption_at_10_per_μm_eV": 2.42, "direct_absorption_at_589_nm_per_μm": 0, "efficiency_of_an_ideal_solar_cell_0.5_μm_thick_by_direct_absorption_percent": 14.5}, "ground_state": {"method": "r²SCAN", "program": "dft", "energy_above_hull_meV_per_atom": 38, "magnetic_order": "antiferromagnetic"}, "notes_on_the_results": {"notes": ["Every transition is moved up by 1.43 eV, which makes the least direct gap 2.35 eV, as in HSE06. The band gap in HSE06 is 2.32 eV, and without phonons nothing is absorbed between the two.", "The transition across r²SCAN's least direct gap is forbidden or nearly so: its Kane energy 2|p|²/m is under 0.01 eV. No transition at that point up to 3.0 eV higher has a mean Kane energy of 1 eV. But absorption is strong just above that gap, so the transition across the least direct gap doesn't describe the edge.", "The polarisations' onsets lie close together: their spread, from where one reaches 1 per μm to where all do, is 0.06 eV.", "Up to 9 eV, the mean ε₂, smoothed by 0.1 eV, has peaks of 1.2 at 2.5 eV, 1.1 at 3.0 eV, 5.3 at 4.6 eV and 4.2 at 6.1 eV.", "The mean index rises by 0.0159 from 656 to 486 nm, for an Abbe number of 54.7, which doesn't count, since the crystal absorbs at or near those wavelengths.", "Sunlight (AM1.5G) offers 8.7 mA/cm² above the band gap of 2.32 eV, of which a film 500 nm thick on a mirror, with no reflection at its front, absorbs 7.8. With only the radiative loss of a perfect absorber with that gap, a film's efficiency would be 14.5%. That is as uncertain as the absorption near the edge.", "The shift exceeds the gap that it corrects, so the strength of the absorption near the edge is uncertain. Where that absorption is strong, the index is uncertain too, even at long wavelengths. In a magnet one shift for all transitions is crude, and those within an ion's own shell, which colour many such crystals, are missing.", "The remaining notes are on the crystal's structure and ground state.", "At its size, the gap in r²SCAN is typically 20 to 40% too narrow, by our tests, and can be under half the real one."]}, "run_times": {"this_property": ["HSE06 single point with band energies (24 atoms, 30 k-points, bands at 10 k-points, spin-polarised): 44 s on 16 vCPUs (AMD EPYC).", "r²SCAN single point with independent-particle optics (24 atoms, 120 k-points, 30-point k-mesh for the optics, 176 bands, k·p interpolation between the k-points, spin-polarised): 81 s on 16 vCPUs (Intel Xeon).", "r²SCAN single point with independent-particle optics (24 atoms, 120 k-points, 1 k-point for the optics, 31 empty bands, spin-polarised): 83 s on 16 vCPUs (Intel Xeon).", "Together these used 55 vCPU-minutes."]}}